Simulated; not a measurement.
{"material": "amorphous SiO₂/largely crystalline HfO₂ with an oxide layer of Tm", "family": "dipole layers between amorphous silica and largely crystalline hafnia", "design": {"dopant": "Tm", "codopant": null, "share": 50}, "added_cations_1e14_per_cm2": {"Tm": 7.26}, "method": "Learned potentials made this structure. NEP89 quenched the two films, and PET-MAD relaxed them, and then, with every mass set to 25 u, melted the middle of the stack at 5000 K, held it at 3200 K for 4.5 ps, cooled it to 1400 K in 9 ps and then to 100 K, and relaxed it. r²SCAN in our DFT code at 500 eV (PAW, Γ point, dipole correction) then relaxed it for up to 12 steps, towards 0.12 eV/Å. Atoms tagged 0 stayed where the potentials put them, and those tagged 2 moved as one body. The undoped stacks' and crystalline oxides' values were calculated beforehand in our DFT code, with the same PAW files. A threshold shift is the vacuum step of a blank, which is the same stack with a layer of HfO₂, less this stack's. The learned potential is poor for open 4f shells, so it melted Lu in place of Tm, and only the DFT relaxation tells the two apart. There Tm is trivalent, with its 4f electrons held in the core, so their levels are left out of the gap.", "check_against_measurements": "This method missed its check: for six elements, differences between mean shifts were 0.32 V off, where 0.25 was allowed and predicting no change gives 0.44. That supports a large change's direction, and not its size. The other quantities are unchecked. No measured shift was compared for Tm.", "limits": "There is no silicon channel, gate metal or fixed charge, and the layer was put at the interface by hand. The potentials have no explicit long-range electrostatics. PET-MAD's energies favour large dipoles more than r²SCAN's do, so it probably exaggerates differences between layers. The slab's free faces can set its gap. The melt's height is fixed by an assumed volume for each oxide, which the added thickness mostly repeats.", "note": "This is one small glass. Its step scatters from glass to glass by 0.6 to 1.2 V, depending on the layer, so only the mean of many is a prediction. A state's shares are as our DFT code divides it among the atoms, and another division would give other shares.", "caution": "Some of these results are doubtful; see the notes after them.", "zero_of_the_shifts": "The blank only adds HfO₂ to HfO₂, which should shift nothing, yet its vacuum step lies 0.26 ± 0.05 V from that of the stack with no layer, for an unknown cause. So the zero of these shifts is unsure by about that much, and those from the blank were mostly more negative than the measured ones.", "threshold_shift_of_all_cells_V": {"mean": -0.266, "standard_error": 0.083, "cells": 126, "mean_from_the_stack_with_no_layer": -0.01}, "r2SCAN": {"vacuum_step_hafnia_less_silica_eV": -0.614, "slab_gap_eV": 3.647, "highest_filled_state_shares": {"O": 0.95, "Si": 0.0, "Hf": 0.05, "Tm": 0.0}, "lowest_empty_state_shares": {"O": 0.6, "Si": 0.03, "Hf": 0.29, "Tm": 0.08}, "threshold_shift_V": -0.477, "largest_force_left_eV_per_angstrom": 0.086, "dopants": {"Tm": {"effective_coordination_number": 4.84, "oxygen_bond_angstrom": 2.173, "share_of_its_oxygens_on_Si": 0.33, "share_of_its_oxygens_on_Hf": 0.67}}, "Si_O_Si_bridges": 43, "oxygens_on_one_Si": 10, "O_O_bonds": 0}, "structure_from_the_learned_potentials": {"cell_angstrom": [10.5, 10.5, 29.0], "elements": "O O O Si O O Si Si O O O O O O Si O O Si Si O O O Si O O Si Si Si Si O O O Si Si O O O O O O O O O Si O Si O O O O O O Si Si Si O Si O Si O Si O O Si O Si Si O O O O O O O Hf Hf O O O Hf O O O Hf O Hf Hf O O O O Hf O Hf O O Hf O Hf O Hf O O Hf O Hf O O O O O O Hf O O O O Hf Hf Hf O O O O O Hf O Hf O O O Hf Hf Hf O O Hf O Hf O O O O O O O O O O O Tm Tm O O Tm O Tm Tm O O Tm Tm O Tm", "tags": "01010100010011000111100111110000001010000111001100110011100000001111001121211112211112222111111121111222212212222111221122211112121121122122112111111111111111111111", "positions_angstrom": [[1.491, 1.993, 8.72], [2.439, 4.087, 10.334], [9.067, 2.102, 5.215], [6.439, 8.95, 10.535], [9.126, 8.83, 7.372], [3.018, 5.569, 12.746], [10.117, 4.784, 8.096], [3.852, 3.66, 6.383], [1.049, 8.034, 7.439], [5.989, 5.48, 11.352], [8.272, 7.332, 5.372], [5.706, 0.946, 7.941], [7.207, 2.063, 9.76], [0.237, 10.224, 8.763], [5.2, 6.271, 6.998], [8.322, 10.027, 5.177], [3.523, 3.583, 7.944], [0.519, 1.048, 9.596], [2.529, 4.256, 11.971], [0.819, 0.556, 13.703], [6.142, 9.618, 11.983], [2.605, 4.09, 5.471], [10.39, 8.672, 8.375], [1.171, 0.774, 11.035], [8.257, 5.91, 12.738], [8.385, 2.032, 10.889], [6.714, 0.445, 12.644], [6.909, 6.611, 12.045], [1.323, 4.971, 5.846], [8.034, 4.657, 5.568], [4.728, 7.453, 5.992], [4.507, 6.543, 8.445], [7.152, 0.854, 8.693], [3.943, 8.838, 6.288], [2.54, 7.605, 10.048], [4.949, 4.838, 6.294], [10.028, 4.794, 9.664], [9.481, 3.463, 7.392], [6.614, 1.457, 5.496], [8.233, 0.871, 7.474], [0.058, 4.29, 5.106], [7.215, 9.945, 9.515], [1.054, 3.8, 12.545], [3.844, 7.872, 9.103], [1.112, 4.947, 7.474], [1.286, 8.006, 5.826], [9.709, 1.885, 10.021], [3.742, 1.869, 10.106], [4.82, 10.1, 5.861], [6.773, 6.34, 7.259], [8.232, 3.361, 11.779], [10.441, 7.959, 9.836], [9.26, 3.594, 5.775], [5.319, 1.043, 6.351], [2.782, 2.914, 9.222], [4.976, 8.557, 10.021], [3.978, 1.644, 11.694], [9.29, 6.03, 7.457], [9.034, 8.709, 5.748], [0.013, 8.662, 5.098], [8.076, 6.075, 6.375], [2.578, 8.879, 5.438], [1.52, 6.485, 5.349], [8.101, 0.973, 5.851], [5.587, 1.572, 12.077], [1.603, 0.036, 12.395], [1.165, 7.767, 10.919], [0.671, 6.596, 11.923], [3.565, 8.89, 7.867], [4.25, 2.17, 5.955], [8.126, 0.802, 11.913], [6.416, 0.082, 19.756], [6.976, 5.397, 23.195], [0.02, 5.02, 21.231], [4.264, 5.634, 23.295], [1.369, 8.386, 18.934], [0.435, 6.905, 17.879], [2.359, 4.375, 20.057], [9.099, 4.193, 14.988], [4.38, 1.731, 23.335], [8.288, 0.282, 23.337], [2.133, 10.421, 16.192], [1.835, 2.281, 18.163], [6.408, 6.88, 17.491], [5.321, 7.218, 19.169], [7.045, 7.324, 22.509], [1.482, 3.59, 21.726], [5.342, 7.347, 23.728], [0.061, 3.514, 23.315], [8.946, 2.122, 18.527], [2.582, 3.012, 15.809], [7.152, 1.883, 19.239], [3.613, 5.272, 17.839], [8.712, 3.408, 16.905], [8.239, 1.49, 20.964], [4.66, 0.201, 15.755], [9.638, 9.105, 23.13], [6.69, 3.734, 19.805], [3.828, 5.754, 19.683], [7.73, 7.242, 15.805], [6.719, 0.164, 16.163], [8.104, 8.082, 23.902], [8.391, 6.207, 21.364], [9.254, 5.134, 22.889], [5.771, 1.981, 21.902], [3.927, 8.864, 16.201], [2.794, 2.141, 22.253], [4.974, 5.421, 21.48], [1.355, 10.172, 19.887], [2.41, 5.047, 22.732], [3.058, 0.023, 23.494], [8.563, 9.038, 21.42], [6.466, 3.903, 21.747], [4.954, 7.033, 16.081], [3.617, 9.749, 21.105], [3.218, 8.596, 18.05], [10.337, 6.794, 23.375], [4.253, 8.961, 22.965], [7.621, 5.552, 14.814], [4.773, 9.397, 19.43], [4.711, 3.682, 23.81], [5.572, 0.042, 23.455], [8.099, 3.321, 22.793], [10.187, 2.007, 16.065], [8.195, 7.114, 18.487], [9.556, 6.059, 19.504], [6.922, 1.902, 17.123], [9.465, 1.826, 22.672], [2.654, 7.208, 20.26], [0.286, 0.376, 23.282], [5.976, 9.045, 17.296], [0.146, 10.475, 15.622], [6.908, 0.141, 21.829], [3.189, 1.408, 16.92], [0.173, 7.425, 20.297], [2.957, 7.374, 23.191], [1.767, 0.245, 21.761], [3.204, 0.456, 12.44], [1.373, 6.852, 21.983], [5.878, 8.795, 21.562], [0.433, 1.859, 21.085], [4.206, 0.575, 18.457], [0.915, 8.821, 22.098], [1.176, 5.312, 15.358], [1.419, 8.941, 12.072], [7.237, 4.9, 16.795], [3.083, 7.959, 14.594], [0.134, 9.702, 17.705], [7.363, 7.671, 10.892], [5.957, 4.593, 14.207], [9.853, 4.897, 11.646], [1.751, 4.453, 17.456], [6.184, 7.184, 13.368], [6.848, 0.578, 14.197], [0.804, 3.339, 14.682], [9.913, 4.503, 18.079], [0.274, 1.156, 18.892], [9.392, 8.059, 16.843], [0.116, 8.487, 15.079], [8.632, 10.064, 16.109], [1.273, 7.027, 14.104], [6.127, 3.737, 12.347], [3.723, 3.132, 12.368], [4.48, 6.297, 14.161]]}, "structure_after_r2SCAN": {"cell_angstrom": [10.5, 10.5, 29.0], "elements": "O O O Si O O Si Si O O O O O O Si O O Si Si O O O Si O O Si Si Si Si O O O Si Si O O O O O O O O O Si O Si O O O O O O Si Si Si O Si O Si O Si O O Si O Si Si O O O O O O O Hf Hf O O O Hf O O O Hf O Hf Hf O O O O Hf O Hf O O Hf O Hf O Hf O O Hf O Hf O O O O O O Hf O O O O Hf Hf Hf O O O O O Hf O Hf O O O Hf Hf Hf O O Hf O Hf O O O O O O O O O O O Tm Tm O O Tm O Tm Tm O O Tm Tm O Tm", "tags": "01010100010011000111100111110000001010000111001100110011100000001111001121211112211112222111111121111222212212222111221122211112121121122122112111111111111111111111", "positions_angstrom": [[1.491, 1.993, 8.72], [2.536, 4.069, 10.283], [9.067, 2.102, 5.215], [6.466, 8.904, 10.51], [9.126, 8.83, 7.372], [3.182, 5.523, 12.653], [10.117, 4.784, 8.096], [3.852, 3.66, 6.383], [1.049, 8.034, 7.439], [6.124, 5.345, 11.255], [8.272, 7.332, 5.372], [5.706, 0.946, 7.941], [7.26, 2.076, 9.736], [0.247, 10.226, 8.713], [5.2, 6.271, 6.998], [8.322, 10.027, 5.177], [3.523, 3.583, 7.944], [0.548, 1.021, 9.573], [2.684, 4.211, 11.902], [1.033, 0.586, 13.635], [6.271, 9.519, 12.0], [2.605, 4.09, 5.471], [10.39, 8.672, 8.375], [1.228, 0.711, 10.983], [8.378, 5.894, 12.609], [8.455, 1.991, 10.845], [6.858, 0.374, 12.574], [6.995, 6.527, 11.926], [1.323, 4.971, 5.846], [8.034, 4.657, 5.568], [4.728, 7.453, 5.992], [4.507, 6.543, 8.445], [7.152, 0.854, 8.693], [3.943, 8.838, 6.288], [2.548, 7.579, 10.012], [4.949, 4.838, 6.294], [10.057, 4.784, 9.662], [9.481, 3.463, 7.392], [6.614, 1.457, 5.496], [8.233, 0.871, 7.474], [0.058, 4.29, 5.106], [7.199, 9.939, 9.493], [1.234, 3.728, 12.483], [3.858, 7.875, 9.104], [1.112, 4.947, 7.474], [1.286, 8.006, 5.826], [9.775, 1.904, 9.979], [3.794, 1.808, 10.026], [4.82, 10.1, 5.861], [6.773, 6.34, 7.259], [8.335, 3.273, 11.793], [10.453, 7.975, 9.842], [9.26, 3.594, 5.775], [5.319, 1.043, 6.351], [2.81, 2.871, 9.199], [4.97, 8.574, 10.035], [4.099, 1.568, 11.598], [9.29, 6.03, 7.457], [9.034, 8.709, 5.748], [0.013, 8.662, 5.098], [8.076, 6.075, 6.375], [2.578, 8.879, 5.438], [1.52, 6.485, 5.349], [8.101, 0.973, 5.851], [5.702, 1.464, 11.97], [1.728, -0.012, 12.321], [1.19, 7.732, 10.896], [0.765, 6.53, 11.881], [3.565, 8.89, 7.867], [4.25, 2.17, 5.955], [8.241, 0.692, 11.774], [6.842, 0.044, 19.585], [7.401, 5.379, 23.022], [0.443, 4.995, 21.05], [4.689, 5.616, 23.122], [1.733, 8.378, 18.792], [0.758, 6.927, 17.731], [2.745, 4.348, 19.845], [9.438, 4.194, 14.802], [4.805, 1.713, 23.161], [8.713, 0.264, 23.164], [2.457, 10.381, 16.071], [2.228, 2.218, 18.014], [6.736, 6.806, 17.359], [5.69, 7.198, 19.036], [7.47, 7.306, 22.335], [1.907, 3.572, 21.552], [5.767, 7.329, 23.554], [0.487, 3.496, 23.141], [9.284, 2.149, 18.397], [2.992, 2.958, 15.668], [7.49, 1.873, 19.087], [4.095, 5.21, 17.688], [9.087, 3.39, 16.785], [8.639, 1.492, 20.789], [4.98, 0.124, 15.579], [10.063, 9.086, 22.957], [7.05, 3.738, 19.628], [4.246, 5.72, 19.537], [8.055, 7.186, 15.638], [7.021, 0.153, 16.062], [8.529, 8.064, 23.728], [8.816, 6.189, 21.19], [9.679, 5.116, 22.715], [6.196, 1.963, 21.728], [4.25, 8.8, 16.05], [3.219, 2.122, 22.079], [5.399, 5.403, 21.307], [1.777, 10.175, 19.708], [2.835, 5.028, 22.558], [3.484, 0.005, 23.321], [8.988, 9.02, 21.246], [6.891, 3.884, 21.573], [5.291, 7.008, 15.957], [4.035, 9.73, 20.926], [3.584, 8.579, 17.906], [10.762, 6.776, 23.201], [4.678, 8.943, 22.791], [7.895, 5.478, 14.706], [5.195, 9.372, 19.256], [5.136, 3.663, 23.636], [5.997, 0.024, 23.281], [8.524, 3.303, 22.62], [10.531, 1.994, 15.995], [8.529, 7.022, 18.347], [9.969, 6.037, 19.343], [7.269, 1.895, 16.981], [9.89, 1.808, 22.498], [3.037, 7.156, 20.075], [0.711, 0.358, 23.108], [6.343, 8.998, 17.166], [0.455, 10.438, 15.547], [7.333, 0.123, 21.655], [3.568, 1.346, 16.761], [0.563, 7.415, 20.15], [3.382, 7.356, 23.017], [2.192, 0.226, 21.588], [3.333, 0.362, 12.315], [1.799, 6.834, 21.81], [6.304, 8.777, 21.388], [0.85, 1.85, 20.918], [4.67, 0.577, 18.274], [1.341, 8.802, 21.924], [1.582, 5.235, 15.277], [1.485, 8.894, 12.05], [7.572, 4.851, 16.666], [3.319, 7.855, 14.529], [0.443, 9.698, 17.592], [7.378, 7.597, 10.749], [6.199, 4.512, 14.159], [9.972, 4.787, 11.663], [2.202, 4.365, 17.374], [6.253, 7.108, 13.227], [7.099, 0.632, 14.097], [1.153, 3.263, 14.608], [10.328, 4.473, 17.911], [0.616, 1.149, 18.758], [9.656, 8.066, 16.758], [0.405, 8.472, 14.999], [8.925, 10.055, 15.991], [1.503, 6.958, 14.031], [6.235, 3.636, 12.315], [3.858, 3.057, 12.286], [4.661, 6.14, 14.149]]}, "notes_on_the_results": {"known_limit": "Where our DFT code holds a lanthanide's 4f shell in the core, it uses pslibrary's PAW files with an added f projector. That projector was set by agreement with VASP, so a repeat in VASP isn't wholly independent. "}, "run_times": ["melt and quench of 2 cells with the learned potential PET-MAD, 64 runs (164 atoms): 2,026 to 4,630 s each on 4 vCPUs (AMD EPYC, Intel Xeon).", "r²SCAN relaxation in our DFT code, 127 runs (164 atoms): 117 to 1,345 s each on 16 vCPUs (AMD EPYC, Intel Xeon).", "HSE06 single point in our DFT code, 4 runs (164 atoms): 503 to 930 s each on 16 vCPUs (AMD EPYC, Intel Xeon)."]}